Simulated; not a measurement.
{"formula": "AgSb2O6", "space_group": "C2/m", "property": "orbital make-up of the electronic states", "method": {"name": "r²SCAN, with Löwdin's projections of the states", "program": "our DFT code", "known_error": "In our tests on 61 crystals, our DFT code and VASP agreed within 0.05 eV on a centre and 1 point on a share nine times in ten, but another choice of orbitals often changes a share by 10 to 60% of itself, and typically moves a centre by 0.1 eV, or by 0.3 for an early metal's d and 0.7 for a metal's p."}, "notes": ["Our DFT code projects the states on free atoms' orbitals, made orthogonal by Löwdin's method, and our own script averages over energy, so counts and shares are approximate.", "A shell's centre is the mean energy of the middle 80% of its filled states, over all its element's atoms, and its marks are the means around their 10% and 90% points. Its count includes its share of the bonds, so a formally empty shell has one too.", "What a shell has below the lowest energy that is counted, as in the 2s bands of N, O and F, is left out, so its count can be short.", "Energies are from the valence-band top, and states are counted down to −12 eV, or −17 for Sb 5s. A shell may have gaps between its marks, so its centre is a mean and needn't be a level. Weight in a distant band can pull a mark far out, and the centre too.", "The shares of the highest filled and the lowest empty state are means over any states that are degenerate with them. Those within 0.3 eV can differ, since a flatter band nearby can outweigh that state.", "The rest of the states lies in shells that aren't named, such as most elements' outer s, or in no orbital, as between the atoms. Most metals' empty p shells aren't projected on, so their neighbours' counts and shares take in part of that weight.", "These states are calculated without spin–orbit coupling, which would split Sb 5p.", "The remaining notes are on the crystal's structure and ground state.", "r²SCAN can choose the wrong magnetic order, or give one to a crystal that really has none."], "caution": "The crystal's structure or ground state is in some doubt; see the notes after the results.", "values": {"filled_shells": {"Ag 4d": {"electrons_per_atom": 9.4, "centre_eV": -2.67, "lower_mark_eV": -4.6, "upper_mark_eV": -0.8}, "Sb 5s": {"electrons_per_atom": 0.7, "centre_eV": -8.52, "lower_mark_eV": -9.6, "upper_mark_eV": -6.6}, "Sb 5p": {"electrons_per_atom": 1.1, "centre_eV": -5.05, "lower_mark_eV": -6.1, "upper_mark_eV": -2.9}, "O 2p": {"electrons_per_atom": 5.0, "centre_eV": -3.06, "lower_mark_eV": -6.4, "upper_mark_eV": -1.0}}, "shares_within_0.3_eV_of_the_valence_band_top_percent": {"O 2p": 57, "Ag 4d": 39, "the rest": 3}, "shares_within_0.3_eV_of_the_conduction_band_bottom_percent": {"Ag 4d": 49, "O 2p": 42, "Sb 5p": 1, "Sb 5s": 1, "the rest": 7}, "shares_of_the_highest_filled_state_percent": {"O 2p": 58, "Ag 4d": 39, "the rest": 3}, "shares_of_the_lowest_empty_state_percent": {"Ag 4d": 50, "O 2p": 40, "Sb 5s": 1, "Sb 5p": 1, "the rest": 8}}, "structure": {"cell": {"a": 5.233, "b": 9.238, "c": 4.783, "beta": 95.48}, "sites": [["Ag", "2a", 0, 0, 0], ["Sb", "4h", 0, 0.3312, 0.5], ["O", "4i", 0.3483, 0, 0.2752], ["O", "8j", 0.2029, 0.183, 0.7258]], "relaxed_in": "r²SCAN", "starting_structure": "a calculated one, made by putting other elements into a structure from the Materials Project or the Crystallography Open Database and relaxing it with the learned potential PET-OMat"}, "ground_state": {"method": "r²SCAN", "program": "our DFT code", "energy_above_hull_meV_per_atom": 31, "magnetic_order": "antiferromagnetic", "kind_of_order_is_decided_in_this_method": false}, "notes_on_the_results": {"notes": ["The remaining notes are on the crystal's structure and ground state.", "The crystal's relaxation began in space group P-31m with 9 atoms in the primitive cell, and didn't keep that symmetry.", "The magnetic order is undecided, since the states that were compared may fill their orbitals differently.", "Against the structure on which the magnetic orders were first compared, the lowest one's relaxation strains the crystal by up to 5.1% and shifts atoms by up to 0.11 Å.", "Without a U, the gap in r²SCAN of a compound with moments on an open d shell can be several times too narrow."]}, "run_times": {"this_property": ["Our DFT code, r²SCAN single point with density of states (18 atoms, 150 k-points, 972-point k-mesh for the density of states, spin-polarised): 42 s on 16 vCPUs (AMD EPYC)."]}}